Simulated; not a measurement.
{"material": "amorphous Al₇₀Si₃₀ oxynitride with 32% N", "nominal_atomic_percent": {"Al": 28.9, "N": 18.79, "O": 39.93, "Si": 12.38}, "how_its_cells_were_made": "The learned potential PET-MAD-S 1.6 cooled 6 melts of about 99 atoms (starting temperature 3600 to 4200 K) at 78 to 92 K/ps, with its pressure corrected to DFT's, to 45% of their starting temperature, and then to 300 K in a few ps. VASP, in r²SCAN+rVV10 without spin, then relaxed each glass's atoms and volume at 0 K. Springs kept the hot anions from pairing. So fast a quench leaves more disorder than a real glass has, and the composition may really crystallise or unmix.", "cell": "Number 3 of 6. One cell's values scatter about the glass's.", "atoms_in_the_cell": {"Al": 29, "N": 19, "O": 41, "Si": 13}, "structure": {"method": "A learned potential's quench, last relaxed in r²SCAN+rVV10 by our DFT code.", "cubic_cell_side_angstrom": 10.367, "positions_angstrom": {"Al": [[8.09, 2.66, 6.6], [7.19, 6.02, 2.58], [3.82, 1.1, 9.12], [0.16, 4.38, 8.29], [7.1, 8.08, 8.33], [2.25, 8.32, 3.9], [3.06, 9.19, 0.86], [6.46, 8.37, 5.65], [6.13, 0.5, 7.43], [4.9, 10.19, 3.05], [3.21, 5.62, 9.02], [4.14, 9.7, 6.21], [1.19, 9.35, 6.5], [8.79, 4.8, 0.79], [5.71, 9.72, 10.35], [8.94, 4.32, 4.01], [3.0, 8.61, 8.54], [4.05, 6.57, 6.17], [4.1, 2.86, 2.23], [0.09, 9.33, 9.69], [8.3, 7.79, 0.73], [0.39, 2.23, 6.28], [0.73, 6.44, 9.89], [1.79, 1.19, 1.15], [9.44, 2.14, 9.51], [7.77, 0.37, 1.44], [9.18, 8.19, 3.98], [0.17, 9.71, 2.37], [2.7, 3.96, 6.17]], "N": [[7.82, 0.92, 6.98], [7.41, 6.02, 0.58], [5.97, 9.04, 7.29], [8.84, 8.58, 7.74], [0.57, 7.97, 3.08], [3.92, 1.44, 3.58], [5.22, 8.97, 4.48], [3.55, 8.78, 2.54], [5.68, 1.04, 9.28], [1.28, 0.78, 2.82], [9.37, 10.02, 3.92], [1.61, 4.74, 9.57], [8.07, 4.12, 2.37], [6.11, 10.14, 1.7], [2.39, 9.76, 5.11], [3.47, 6.83, 4.38], [5.05, 0.96, 6.06], [9.26, 2.62, 4.99], [5.75, 2.68, 1.4]], "O": [[4.27, 3.48, 5.66], [3.38, 10.3, 7.9], [0.34, 7.84, 5.98], [8.35, 7.44, 2.52], [2.37, 7.17, 9.54], [3.32, 0.6, 0.44], [7.49, 5.33, 4.38], [8.01, 7.95, 5.18], [9.57, 0.38, 9.03], [5.64, 6.76, 2.69], [7.14, 8.7, 10.0], [7.94, 1.75, 0.15], [9.52, 2.79, 7.73], [8.05, 1.59, 2.76], [5.86, 6.52, 5.98], [6.82, 6.34, 8.41], [6.62, 3.79, 9.45], [9.89, 7.75, 10.2], [0.05, 0.4, 6.61], [1.84, 2.0, 5.31], [4.73, 5.54, 9.83], [9.42, 3.94, 9.78], [2.59, 2.91, 1.26], [8.68, 5.95, 6.53], [10.12, 5.52, 3.77], [4.22, 8.8, 9.93], [1.2, 3.64, 7.04], [2.07, 4.67, 4.73], [3.45, 8.04, 6.91], [9.16, 9.73, 1.17], [7.04, 4.01, 6.56], [10.27, 5.77, 1.16], [1.28, 9.64, 0.69], [0.81, 2.07, 10.22], [3.34, 5.37, 7.24], [4.13, 4.4, 3.0], [6.23, 2.69, 4.09], [3.16, 2.69, 9.04], [0.03, 6.2, 8.17], [2.07, 5.85, 2.36], [1.24, 9.07, 8.3]], "Si": [[6.37, 2.36, 10.19], [2.07, 3.25, 10.09], [4.65, 7.72, 3.43], [7.18, 5.51, 5.99], [8.99, 1.2, 4.07], [9.62, 7.21, 7.04], [6.91, 2.9, 2.62], [0.52, 6.3, 2.6], [6.34, 5.45, 9.69], [2.98, 5.32, 3.61], [2.29, 0.91, 4.19], [4.88, 2.18, 4.97], [9.04, 10.27, 7.49]]}}, "density": {"method": "The volume that VASP's r²SCAN+rVV10 gave after the learned potential's quench.", "known_error": "It was 4% from the measured density (root mean square) in 45 oxide glasses and dense films.", "g_per_cm3": 3.08}, "thermal_conductivity": {"method": "Calculated by the harmonic theory of Allen and Feldman, in r²SCAN+rVV10 without spin, by our plane-wave PAW DFT code. That relaxed the cell's atoms again at its volume, to 0.003 eV/Å, and found its force constants by perturbation theory, at 500 eV and Γ. They were interpolated to 4×4×4 wavevectors, with the long-ranged forces of the Born charges. A mode's diffusivity sums its couplings to the others by the heat flux, and we gave that sum's delta function a Gaussian's standard deviation of 1.6 meV, which is four spacings of the lower half of the modes. The modes have Bose–Einstein statistics, and the structure is frozen at every temperature. Anharmonicity, the long free paths of sound waves, any electrons' heat and a film's interfaces are left out.", "known_error": "It usually reads low, and it failed its check on films. For about 55 bulk oxide glasses at room temperature, it gave a median 0.8 of the measured value, and 0.65 to 1.1 for eight in ten. About a quarter of those were measured as diffusivities, which we multiplied by our own heat capacities. For 19 oxide and nitride films the median was 0.8 too, but that range was 0.5 to 1.6, and it predicted the changes between one laboratory's films no better than assuming none. In–Zn and In–Ga–Zn oxides read 0.45 to 0.75, and no oxide of Hf or Zr could be checked. Other temperatures are nearly unchecked, and the cold values can be much lower still, as Si₃N₄'s was at 100 K.", "cautions": ["Some of these results are doubtful; see the notes after them."], "at_300_k_w_per_m_k": 1.41, "along_x_y_and_z_at_300_k_w_per_m_k": [1.37, 1.43, 1.43], "by_temperature_w_per_m_k": {"100 K": 0.528, "150 K": 0.848, "200 K": 1.09, "250 K": 1.28, "300 K": 1.41, "400 K": 1.58, "500 K": 1.68, "600 K": 1.75}, "notes_on_the_results": {"cautions": ["In this cell, halving or doubling the Gaussian changes the value at 100 K by 11%."]}}, "dielectric_response": {"method": "Perturbation theory in r²SCAN+rVV10 by our DFT code, on a shifted 2×2×2 mesh, with the ions' part from the harmonic modes at Γ. One soft mode can dominate that part in a cell.", "known_error": "These weren't themselves checked against measurements. In 356 oxide cells both constants were a median 2% above those of a method in VASP, whose static constant erred by about 25% against measured oxides. That one was 1.6 to 1.8 times too high for five of nine films with much La or Zr, and only 0.4 to 0.6 of the four highest measured constants, those of Nb₂O₅, SrTa₂O₆, LaLuO₃ and a bismuth borate.", "electronic_dielectric_constant": 3.23, "static_dielectric_constant": 9.08, "mean_born_charges_e": {"Al": 2.78, "N": -2.25, "O": -1.94, "Si": 3.21}}, "run_times": ["r²SCAN+rVV10 relaxation, perturbation theory with a field and Allen–Feldman sums in our DFT code (102 atoms): 385 s on 16 vCPUs (AMD EPYC)."]}